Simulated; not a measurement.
{"formula": "NaNbO2", "space_group": "P6_3/mmc", "property": "band gap under pressure", "method": {"name": "r²SCAN, from cells of slightly less and more volume with the shape and atoms relaxed, at 0 K", "program": "dft", "known_error": "In our tests of r²SCAN on nine mostly stiff crystals without moments, the gap's dE/d ln V was on average 1.0 eV from the measured one and its dE/dP 7 meV per GPa, though a soft crystal's error per GPa can be many times that."}, "notes": ["The remaining notes are on the crystal's structure and ground state.", "The gap in r²SCAN is typically 20 to 30% too narrow, by our tests."], "values": {"gap_slope_with_pressure_meV_per_GPa": 16.1, "gap_slope_with_log_volume_eV": -2.55, "least_direct_gap_slope_with_log_volume_eV": -1.24, "hydrostatic_bulk_modulus_GPa": 158}, "structure": {"cell": {"a": 2.957, "c": 11.507}, "sites": [["Na", "2a", 0, 0, 0], ["Nb", "2c", "1/3", "2/3", 0.25], ["O", "4f", "1/3", "2/3", 0.6367]], "relaxed_in": "r²SCAN", "starting_structure": "a measured one from the Crystallography Open Database"}, "ground_state": {"method": "r²SCAN", "program": "dft", "energy_above_hull_meV_per_atom": 0, "band_gap_eV": 1.72, "magnetic_order": "none"}, "notes_on_the_results": {"notes": ["With 2% less and more volume (steps of 0.02 in ln V), and the shape and atoms relaxed, the pressure changes by +3.31 and −3.02 GPa, which is a bulk modulus of 158 GPa. Each 1% of volume changes a by 0.26% and c by 0.48%.", "The r²SCAN gap changes by +49 meV when squeezed and by −53 meV when stretched, so dE/d ln V is −2.55 eV and dE/dP is 16.1 meV per GPa.", "The least direct gap changes by +25 meV when squeezed and by −25 meV when stretched, so its dE/d ln V is −1.24 eV and its dE/dP is 7.8 meV per GPa."]}, "run_times": {"this_property": ["r²SCAN relaxation in a fixed cell, 5 runs (8 atoms, 676 k-points): from 10 s (1 step) to 18 s (3 steps) on 4 vCPUs (AMD EPYC), summing to 65 s.", "r²SCAN single point with band energies, 3 runs (8 atoms, 128 k-points, bands at 47 k-points): 7 to 8 s each on 4 vCPUs (AMD EPYC), summing to 23 s.", "Together these used 5.9 vCPU-minutes."]}}